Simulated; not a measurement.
{"material": "amorphous Hf₆₄Sc₃₆ oxide", "nominal_atomic_percent": {"Hf": 22.7, "O": 64.54, "Sc": 12.77}, "how_its_cells_were_made": "The learned potential PET-MAD-S 1.6 cooled 6 melts of about 100 atoms (starting temperature 3900 to 4500 K) at 93 to 780 K/ps, with its pressure corrected to DFT's, to 45% of their starting temperature, and then to 300 K in a few ps. VASP, in r²SCAN+rVV10 without spin, then relaxed each glass's atoms and volume at 0 K. Springs kept the hot anions from pairing. So fast a quench leaves more disorder than a real glass has, and the composition may really crystallise or unmix.", "cell": "Number 5 of 6. One cell's values scatter about the glass's.", "atoms_in_the_cell": {"Hf": 23, "O": 67, "Sc": 14}, "structure": {"method": "A learned potential's quench, last relaxed in r²SCAN+rVV10 by our DFT code.", "cubic_cell_side_angstrom": 10.909, "positions_angstrom": {"Hf": [[8.35, 5.6, 3.4], [6.68, 2.55, 3.71], [1.09, 0.37, 2.61], [7.08, 1.28, 7.49], [6.82, 7.4, 0.61], [9.1, 3.68, 6.82], [5.23, 9.52, 5.57], [8.4, 9.21, 6.67], [1.58, 10.28, 8.55], [10.76, 3.61, 4.02], [2.36, 10.71, 5.43], [2.21, 8.46, 1.39], [4.85, 10.62, 2.15], [4.37, 9.39, 10.06], [7.75, 8.99, 3.27], [4.16, 2.06, 9.78], [2.96, 7.37, 6.09], [9.37, 0.84, 4.9], [10.38, 5.66, 0.8], [6.57, 6.54, 6.48], [10.08, 9.29, 0.34], [0.94, 2.94, 10.62], [0.02, 6.19, 6.85]], "O": [[4.22, 0.3, 5.89], [6.84, 9.58, 1.32], [7.48, 7.86, 7.83], [7.03, 8.26, 5.33], [9.08, 7.4, 3.76], [2.04, 9.12, 7.03], [8.6, 7.99, 10.62], [3.98, 4.31, 2.58], [1.68, 4.03, 3.61], [5.45, 2.16, 8.1], [8.95, 9.78, 4.79], [9.99, 7.96, 6.48], [1.91, 6.4, 7.58], [7.23, 5.69, 10.01], [5.27, 3.1, 5.06], [1.24, 8.05, 3.03], [4.26, 8.85, 1.01], [2.94, 2.99, 8.51], [5.65, 7.9, 9.84], [9.28, 0.39, 0.21], [8.38, 5.8, 1.31], [5.44, 5.89, 0.92], [9.95, 3.68, 0.32], [6.83, 5.59, 4.77], [3.36, 0.14, 9.18], [0.95, 10.05, 0.93], [0.49, 1.69, 9.13], [0.49, 10.37, 4.41], [10.46, 1.62, 3.36], [6.75, 7.26, 2.67], [3.43, 5.92, 9.87], [2.81, 6.52, 1.65], [7.48, 0.23, 9.16], [2.7, 3.31, 5.91], [7.84, 2.28, 5.7], [9.81, 5.0, 5.21], [0.42, 7.51, 0.41], [8.57, 2.49, 8.32], [5.82, 9.83, 3.68], [7.95, 0.93, 3.44], [9.47, 9.41, 2.22], [8.88, 3.55, 3.15], [0.57, 1.79, 1.24], [2.29, 1.29, 3.96], [7.42, 2.27, 0.92], [9.16, 0.2, 7.0], [5.19, 3.77, 10.38], [10.7, 5.42, 2.68], [1.26, 4.95, 10.86], [3.71, 6.26, 4.55], [2.88, 2.73, 0.28], [5.13, 1.58, 2.85], [10.89, 4.21, 7.57], [6.66, 10.44, 6.67], [8.26, 5.46, 7.29], [6.61, 4.3, 2.66], [5.29, 5.24, 7.43], [2.49, 8.66, 9.88], [1.46, 0.68, 6.99], [3.33, 8.98, 4.88], [10.62, 9.87, 9.23], [10.54, 6.48, 8.92], [4.85, 7.83, 6.75], [10.52, 2.46, 5.75], [1.09, 6.81, 5.2], [2.92, 10.29, 2.45], [5.1, 0.36, 0.1]], "Sc": [[1.64, 6.67, 9.6], [5.21, 5.77, 3.12], [1.96, 6.04, 3.4], [8.58, 6.71, 8.98], [9.58, 0.75, 9.05], [9.35, 2.1, 1.59], [10.7, 8.38, 4.38], [6.88, 4.23, 0.61], [3.44, 2.94, 3.98], [5.26, 5.75, 9.4], [3.49, 4.78, 0.69], [7.22, 0.39, 0.2], [1.35, 2.68, 7.24], [4.39, 3.47, 6.89]]}}, "density": {"method": "The volume that VASP's r²SCAN+rVV10 gave after the learned potential's quench.", "known_error": "It was 4% from the measured density (root mean square) in 45 oxide glasses and dense films.", "g_per_cm3": 7.43}, "thermal_conductivity": {"method": "Calculated by the harmonic theory of Allen and Feldman, in r²SCAN+rVV10 without spin, by our plane-wave PAW DFT code. That relaxed the cell's atoms again at its volume, to 0.003 eV/Å, and found its force constants by perturbation theory, at 500 eV and Γ. They were interpolated to 4×4×4 wavevectors, with the long-ranged forces of the Born charges. A mode's diffusivity sums its couplings to the others by the heat flux, and we gave that sum's delta function a Gaussian's standard deviation of 1.1 meV, which is four spacings of the lower half of the modes. The modes have Bose–Einstein statistics, and the structure is frozen at every temperature. Anharmonicity, the long free paths of sound waves, any electrons' heat and a film's interfaces are left out.", "known_error": "It usually reads low, and it failed its check on films. For about 55 bulk oxide glasses at room temperature, it gave a median 0.8 of the measured value, and 0.65 to 1.1 for eight in ten. About a quarter of those were measured as diffusivities, which we multiplied by our own heat capacities. For 19 oxide and nitride films the median was 0.8 too, but that range was 0.5 to 1.6, and it predicted the changes between one laboratory's films no better than assuming none. In–Zn and In–Ga–Zn oxides read 0.45 to 0.75, and no oxide of Hf or Zr could be checked. Other temperatures are nearly unchecked, and the cold values can be much lower still, as Si₃N₄'s was at 100 K.", "at_300_k_w_per_m_k": 0.841, "along_x_y_and_z_at_300_k_w_per_m_k": [0.93, 0.774, 0.82], "by_temperature_w_per_m_k": {"100 K": 0.395, "150 K": 0.56, "200 K": 0.686, "250 K": 0.776, "300 K": 0.841, "400 K": 0.922, "500 K": 0.966, "600 K": 0.993}}, "dielectric_response": {"method": "Perturbation theory in r²SCAN+rVV10 by our DFT code, on a shifted 2×2×2 mesh, with the ions' part from the harmonic modes at Γ. One soft mode can dominate that part in a cell.", "known_error": "These weren't themselves checked against measurements. In 356 oxide cells both constants were a median 2% above those of a method in VASP, whose static constant erred by about 25% against measured oxides. That one was 1.6 to 1.8 times too high for five of nine films with much La or Zr, and only 0.4 to 0.6 of the four highest measured constants, those of Nb₂O₅, SrTa₂O₆, LaLuO₃ and a bismuth borate.", "electronic_dielectric_constant": 4.26, "static_dielectric_constant": 18.4, "mean_born_charges_e": {"Hf": 4.85, "O": -2.46, "Sc": 3.82}}, "notes_on_the_results": {"remarks": ["2 of the 6 melts showed Bragg peaks at first, and ended amorphous only when cooled again, faster."]}, "run_times": ["r²SCAN+rVV10 relaxation, perturbation theory with a field and Allen–Feldman sums in our DFT code (104 atoms): 906 s on 16 vCPUs (AMD EPYC)."]}